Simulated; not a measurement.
{"material": "amorphous Sc₀.₇Ti₀.₃O₁.₆₅ on 4H-SiC", "family": "amorphous insulators on GaN and silicon carbide", "design": {"channel": "4H-SiC", "host": "Sc", "guest": "Ti", "share": 0.3, "nitrogen": 0}, "what": "one cell of amorphous Sc₀.₇Ti₀.₃O₁.₆₅", "formula": "Sc28Ti12O66", "method": "Quenched from the melt with the learned potential PET-MAD, which also gave the vibrations, and relaxed with its cell in r²SCAN (our DFT code). The gap with vibrations is from one snapshot, so its difference from the gap at rest is noisy. A gap is at Γ. It passes over one filled level for every 20 anions, and up to as many empty ones that are spread over fewer than ten atoms. The optical permittivity is from r²SCAN in VASP.", "check_against_measurements": {"summary": "Barriers for holes were compared with 18 photoemission values from three groups, mostly of simple oxides on GaN. A change of insulator within one group's values was 0.63 eV off, against 1.03 eV for predicting no change, but among the metal oxides alone it was hardly better than predicting no change. Barriers for electrons failed the same check (1.6 eV off, no better than no change), and oxynitrides, the interface's own dipole and the other properties are unchecked.", "properties": {"barrier for holes": {"bar": "missed, with an error in a change of 0.63 eV, where 0.5 was allowed and predicting no change gives 1.03", "least_change_taken_as_resolved": "0.65 eV"}}, "failed": {"barrier for electrons": "an error in a change of 1.63 eV, against a bar of 0.50 and 1.60 for predicting no change"}}, "known_limit": "Against 12 measured cases on GaN and SiC, ten of this method's conduction edges were within about 0.8 eV, as often high as low. MgO's was about 3 eV too low, and that of an oxide of Al and Ti 1.5 eV too high. So a change in the barrier for electrons between insulators was no better than predicting none.", "caveats": ["By our own rule, a cell is partly crystallised if its cations' strongest Bragg peak is over half a perfect crystal's. Glassy ones have 0.15 to 0.4 of it, and some lie between.", "The hybrid's gaps of these glasses can miss those of real films by about 2 eV either way. Silica's is 9.9 eV against a measured 8.9 (Afanas'ev and Stesmans, 2000), and MgO's barriers on GaN are 2.3 eV for holes and 0.1 for electrons, against a measured 1.2 and 2.8 (Supardan and colleagues, 2019)."], "quench_ps": 14.7, "partly_crystallised": false, "density_g_cm3": 3.386, "optical_permittivity_zz": 4.162, "gap_ev": {"r2scan": 3.73, "hse06": 4.887, "dielectric_dependent_pbe0": 5.563, "dielectric_dependent_pbe0_with_vibrations": 5.276}, "cations": {"Sc": {"anions_around": 5.786, "median_bond_angstrom": 2.107}, "Ti": {"anions_around": 5.0, "median_bond_angstrom": 1.898}}, "largest_force_left_ev_angstrom": 0.045, "structure_from_learned_potential": {"lattice_angstrom": [[11.235, 0.0, 0.0], [0.0, 11.235, 0.0], [0.0, 0.0, 11.235]], "sites_fractional": [["Sc", 0.4046, 0.9925, 0.1491], ["O", 0.1805, 0.2045, 0.9505], ["O", 0.3888, 0.9027, 0.9801], ["Sc", 0.8924, 0.1811, 0.3561], ["Ti", 0.202, 0.6295, 0.4655], ["O", 0.1542, 0.2494, 0.2344], ["O", 0.7247, 0.2582, 0.3741], ["Ti", 0.448, 0.9482, 0.6354], ["O", 0.8594, 0.5268, 0.0539], ["O", 0.6123, 0.7415, 0.0225], ["O", 0.1105, 0.6237, 0.3298], ["O", 0.6801, 0.417, 0.2057], ["O", 0.3226, 0.9238, 0.7409], ["O", 0.6472, 0.7228, 0.3286], ["Ti", 0.796, 0.4234, 0.3127], ["Sc", 0.9489, 0.4637, 0.5449], ["Ti", 0.2682, 0.8798, 0.4222], ["O", 0.5824, 0.1193, 0.8235], ["Sc", 0.4324, 0.7501, 0.0357], ["Sc", 0.5046, 0.6954, 0.4397], ["O", 0.4854, 0.2961, 0.3733], ["Sc", 0.2386, 0.6183, 0.2059], ["Sc", 0.1687, 0.5792, 0.9297], ["Ti", 0.739, 0.6321, 0.0034], ["O", 0.8743, 0.5692, 0.3238], ["O", 0.177, 0.7749, 0.5437], ["O", 0.7709, 0.4576, 0.4796], ["Sc", 0.9757, 0.186, 0.6225], ["O", 0.4233, 0.559, 0.1492], ["O", 0.9056, 0.6264, 0.597], ["O", 0.1191, 0.9325, 0.3818], ["O", 0.1128, 0.515, 0.1076], ["Sc", 0.8035, 0.3512, 0.0671], ["Sc", 0.9008, 0.8976, 0.194], ["O", 0.4805, 0.8327, 0.1852], ["Ti", 0.9399, 0.3288, 0.8387], ["O", 0.4953, 0.1089, 0.5788], ["O", 0.2662, 0.2198, 0.4718], ["O", 0.2518, 0.7024, 0.0415], ["Sc", 0.7916, 0.6836, 0.4445], ["Sc", 0.931, 0.7069, 0.7504], ["O", 0.3048, 0.4333, 0.9657], ["Sc", 0.9657, 0.6175, 0.1805], ["Sc", 0.2342, 0.3211, 0.8166], ["Sc", 0.0226, 0.0949, 0.9479], ["Ti", 0.4562, 0.4427, 0.0291], ["O", 0.3129, 0.7272, 0.3508], ["Sc", 0.1457, 0.062, 0.2471], ["O", 0.9681, 0.8536, 0.6706], ["O", 0.534, 0.5134, 0.3983], ["Ti", 0.4431, 0.4407, 0.2888], ["Sc", 0.121, 0.3304, 0.0748], ["Sc", 0.6048, 0.2304, 0.2363], ["O", 0.1312, 0.4889, 0.5196], ["Sc", 0.6398, 0.4438, 0.8137], ["O", 0.0794, 0.4211, 0.8694], ["O", 0.8997, 0.3323, 0.2305], ["O", 0.5146, 0.0873, 0.2633], ["O", 0.0692, 0.7232, 0.8661], ["O", 0.3684, 0.3801, 0.699], ["O", 0.3138, 0.001, 0.3066], ["O", 0.3034, 0.0069, 0.5291], ["O", 0.5168, 0.3316, 0.8927], ["O", 0.7885, 0.3713, 0.8821], ["O", 0.1335, 0.9698, 0.8687], ["O", 0.9651, 0.0595, 0.2538], ["O", 0.4455, 0.8511, 0.5035], ["O", 0.9605, 0.2675, 0.0113], ["O", 0.8045, 0.729, 0.1306], ["Sc", 0.977, 0.9217, 0.4979], ["O", 0.6462, 0.6911, 0.5598], ["O", 0.3624, 0.6026, 0.5423], ["Ti", 0.2336, 0.1383, 0.6175], ["Ti", 0.3783, 0.5411, 0.6912], ["O", 0.325, 0.1603, 0.7598], ["O", 0.5238, 0.5845, 0.7639], ["O", 0.6122, 0.3518, 0.6606], ["O", 0.8797, 0.8254, 0.3892], ["O", 0.2891, 0.4663, 0.3242], ["O", 0.5647, 0.8818, 0.7206], ["O", 0.9143, 0.358, 0.6793], ["O", 0.2628, 0.5967, 0.7792], ["O", 0.9612, 0.9534, 0.03], ["O", 0.101, 0.04, 0.6229], ["Sc", 0.6188, 0.3695, 0.4879], ["Sc", 0.6294, 0.7255, 0.7265], ["O", 0.2068, 0.9962, 0.0953], ["O", 0.4675, 0.3345, 0.1447], ["O", 0.4266, 0.1236, 0.0202], ["O", 0.8929, 0.0802, 0.5046], ["Sc", 0.1134, 0.8487, 0.0156], ["O", 0.6845, 0.2076, 0.071], ["Sc", 0.4151, 0.1198, 0.4115], ["Sc", 0.1644, 0.343, 0.398], ["Ti", 0.6506, 0.8057, 0.1869], ["Sc", 0.4931, 0.2291, 0.7137], ["O", 0.9444, 0.1669, 0.8026], ["O", 0.9955, 0.2951, 0.456], ["O", 0.6146, 0.5136, 0.986], ["O", 0.725, 0.9409, 0.198], ["Sc", 0.2997, 0.0371, 0.9044], ["O", 0.1381, 0.2615, 0.6709], ["O", 0.7703, 0.6634, 0.8391], ["Ti", 0.5618, 0.1841, 0.9625], ["Sc", 0.1472, 0.877, 0.7157], ["O", 0.0403, 0.7745, 0.1578]]}, "structure_after_r2scan": {"lattice_angstrom": [[11.287, -0.006, -0.228], [-0.006, 11.192, 0.013], [-0.228, 0.013, 11.22]], "sites_fractional": [["Sc", 0.4002, 0.9929, 0.1519], ["O", 0.1858, 0.2049, 0.9451], ["O", 0.3682, 0.8985, 0.9874], ["Sc", 0.8917, 0.1787, 0.3517], ["Ti", 0.2019, 0.6316, 0.466], ["O", 0.1534, 0.2553, 0.2321], ["O", 0.7273, 0.2586, 0.376], ["Ti", 0.445, 0.9479, 0.6379], ["O", 0.854, 0.5271, 0.0581], ["O", 0.6079, 0.7437, 0.0253], ["O", 0.1104, 0.6112, 0.3246], ["O", 0.677, 0.4192, 0.2081], ["O", 0.3197, 0.926, 0.7402], ["O", 0.6482, 0.7234, 0.3299], ["Ti", 0.7959, 0.4221, 0.3147], ["Sc", 0.9525, 0.4625, 0.5463], ["Ti", 0.2669, 0.8813, 0.4206], ["O", 0.5865, 0.1197, 0.8239], ["Sc", 0.429, 0.7484, 0.0408], ["Sc", 0.5097, 0.6981, 0.4397], ["O", 0.4893, 0.2954, 0.3759], ["Sc", 0.2386, 0.6136, 0.2059], ["Sc", 0.1696, 0.5792, 0.9263], ["Ti", 0.7364, 0.6358, 0.0064], ["O", 0.8778, 0.5669, 0.3283], ["O", 0.1743, 0.7771, 0.5403], ["O", 0.7715, 0.4615, 0.4806], ["Sc", 0.9756, 0.1834, 0.622], ["O", 0.425, 0.5582, 0.1503], ["O", 0.9083, 0.6238, 0.6011], ["O", 0.1185, 0.9375, 0.3799], ["O", 0.1121, 0.5141, 0.1022], ["Sc", 0.8074, 0.3484, 0.0682], ["Sc", 0.9033, 0.8974, 0.1852], ["O", 0.4819, 0.8351, 0.1877], ["Ti", 0.9385, 0.3267, 0.8383], ["O", 0.4967, 0.1071, 0.5813], ["O", 0.2632, 0.2188, 0.4672], ["O", 0.2507, 0.699, 0.0437], ["Sc", 0.7948, 0.6815, 0.4455], ["Sc", 0.9267, 0.7101, 0.7517], ["O", 0.305, 0.4328, 0.966], ["Sc", 0.9689, 0.6147, 0.1857], ["Sc", 0.2331, 0.3213, 0.8119], ["Sc", 0.0273, 0.0926, 0.9525], ["Ti", 0.4574, 0.441, 0.0305], ["O", 0.3055, 0.7289, 0.348], ["Sc", 0.1443, 0.07, 0.2495], ["O", 0.9682, 0.8529, 0.6677], ["O", 0.533, 0.5151, 0.4029], ["Ti", 0.444, 0.4403, 0.2893], ["Sc", 0.1291, 0.3329, 0.0689], ["Sc", 0.6037, 0.2295, 0.2387], ["O", 0.1333, 0.4916, 0.5216], ["Sc", 0.6372, 0.443, 0.8169], ["O", 0.0794, 0.4198, 0.8659], ["O", 0.8967, 0.3306, 0.231], ["O", 0.5126, 0.0873, 0.2679], ["O", 0.0738, 0.7253, 0.8593], ["O", 0.3673, 0.3821, 0.7015], ["O", 0.3126, 0.0013, 0.3062], ["O", 0.3038, 0.0089, 0.5276], ["O", 0.5168, 0.3291, 0.896], ["O", 0.7889, 0.3704, 0.8817], ["O", 0.1332, 0.9689, 0.8684], ["O", 0.9651, 0.0617, 0.2454], ["O", 0.4416, 0.8497, 0.5056], ["O", 0.9655, 0.2679, 0.0119], ["O", 0.8037, 0.7305, 0.1342], ["Sc", 0.9817, 0.9192, 0.4954], ["O", 0.6513, 0.6974, 0.561], ["O", 0.3611, 0.6056, 0.5405], ["Ti", 0.2312, 0.1364, 0.6139], ["Ti", 0.3772, 0.5429, 0.6906], ["O", 0.3261, 0.1617, 0.7569], ["O", 0.5258, 0.5844, 0.7589], ["O", 0.6097, 0.3529, 0.6626], ["O", 0.8846, 0.8201, 0.3864], ["O", 0.2919, 0.4627, 0.3224], ["O", 0.5594, 0.8814, 0.7296], ["O", 0.9135, 0.3538, 0.6772], ["O", 0.2672, 0.6002, 0.7808], ["O", 0.9594, 0.9469, 0.0216], ["O", 0.1021, 0.0375, 0.6218], ["Sc", 0.6226, 0.3709, 0.4905], ["Sc", 0.6284, 0.7267, 0.7279], ["O", 0.1945, 0.0067, 0.0956], ["O", 0.4645, 0.3317, 0.147], ["O", 0.4313, 0.1177, 0.0184], ["O", 0.8965, 0.0776, 0.499], ["Sc", 0.1183, 0.8484, 0.017], ["O", 0.6856, 0.2091, 0.0767], ["Sc", 0.4146, 0.1218, 0.4132], ["Sc", 0.1621, 0.3469, 0.3963], ["Ti", 0.6523, 0.8078, 0.1882], ["Sc", 0.4928, 0.2293, 0.7138], ["O", 0.9497, 0.1654, 0.8023], ["O", 0.9947, 0.2961, 0.4538], ["O", 0.612, 0.5153, 0.9863], ["O", 0.727, 0.9435, 0.1962], ["Sc", 0.2982, 0.0401, 0.9005], ["O", 0.1385, 0.2626, 0.6632], ["O", 0.769, 0.6686, 0.8431], ["Ti", 0.5645, 0.1806, 0.9634], ["Sc", 0.1455, 0.8703, 0.721], ["O", 0.0419, 0.7719, 0.1547]]}, "run_times": ["r²SCAN and HSE06 on the channel's crystal in our DFT code (8 atoms): 8 s on 16 vCPUs (Intel Xeon).", "melt, quench and vibrations of the glass with PET-MAD, 6 runs (106 atoms): 1,505 to 1,633 s each on 4 vCPUs (AMD EPYC).", "r²SCAN relaxation of the glass in our DFT code, 6 runs (106 atoms): 183 to 1,069 s each on 16 vCPUs (Intel Xeon).", "levels of the glass in our DFT code, once with HSE06 and twice with dielectric-dependent PBE0, 6 runs (106 atoms): 394 to 716 s each on 16 vCPUs (Intel Xeon).", "melt and quench of the insulator on the channel with PET-MAD, 10 runs (278 atoms): 674 to 1,589 s each on 16 vCPUs (AMD EPYC, Intel Xeon).", "r²SCAN relaxation of the stack in our DFT code, 10 runs (374 atoms): 216 to 504 s each on 16 vCPUs (Intel Xeon)."]}